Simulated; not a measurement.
{"formula": "V3Ir", "space_group": "Pm-3n", "property": "sound and Debye temperature", "units": {"Debye temperature": "K", "longitudinal speed of sound": "km/s", "transverse speed of sound": "km/s"}, "notes": ["The starting structure is a measured one from the Crystallography Open Database, with 8 atoms in the primitive cell.", "A method without structure_from relaxed the crystal itself. Its time sums all of its runs on this crystal, with any search of magnetic orders. A method with structure_from starts from that ground state, whose runs its time leaves out, and so does one with relaxed_again_from, which then relaxes the crystal by its own method. Runs on elements and free atoms, which many crystals share, are mostly left out too. Machines differ, so like runs' times can differ severalfold. K-points are counted before symmetry."], "notes_on_several_methods": [{"methods": ["B3LYP, from the polycrystal's moduli", "PBE0, from the polycrystal's moduli", "r²SCAN0, from the polycrystal's moduli", "r²SCANh, from the polycrystal's moduli"], "note": "With unscreened exchange a metal's shear constants may be further off."}], "caution": "Some of these results are doubtful; see the notes after them.", "calculated": {"the local density approximation": [{"method": "LDA, from the elastic constants", "program": "our DFT code", "structure_from": "LDA", "calculation": "Christoffel's equation for sound", "values": {"longitudinal speed of sound": 6.38, "transverse speed of sound": 3.45, "Debye temperature": 487}, "vCPU_hours": 0.28, "longest_run": "Our DFT code, LDA relaxation in a fixed cell for the elastic constants (8 atoms, 15×15×15 k-mesh, 4 steps): 37 s on 16 vCPUs (AMD EPYC)"}], "GGAs": [{"method": "AM05, from the elastic constants", "program": "VASP 6.6.1", "structure_from": "AM05", "calculation": "Christoffel's equation for sound", "values": {"longitudinal speed of sound": 6.34, "transverse speed of sound": 3.5, "Debye temperature": 489}}, {"method": "BLYP, from the elastic constants", "program": "our DFT code", "structure_from": "BLYP", "calculation": "Christoffel's equation for sound", "values": {"longitudinal speed of sound": 5.94, "transverse speed of sound": 3.23, "Debye temperature": 441}, "vCPU_hours": 0.44, "longest_run": "Our DFT code, BLYP relaxation in a fixed cell for the elastic constants (8 atoms, 14×14×14 k-mesh, 4 steps): 67 s on 16 vCPUs (Intel Xeon)"}, {"method": "PBE, from the elastic constants", "program": "our DFT code", "structure_from": "PBE", "calculation": "Christoffel's equation for sound", "values": {"longitudinal speed of sound": 6.21, "transverse speed of sound": 3.43, "Debye temperature": 474}, "vCPU_hours": 0.36, "longest_run": "Our DFT code, PBE relaxation in a fixed cell for the elastic constants (8 atoms, 14×14×14 k-mesh, 3 steps): 53 s on 16 vCPUs (Intel Xeon)"}, {"method": "PBEsol, from the elastic constants", "program": "our DFT code", "structure_from": "PBEsol", "calculation": "Christoffel's equation for sound", "values": {"longitudinal speed of sound": 6.34, "transverse speed of sound": 3.48, "Debye temperature": 487}, "vCPU_hours": 0.32, "longest_run": "Our DFT code, PBEsol relaxation in a fixed cell for the elastic constants (8 atoms, 14×14×14 k-mesh, 3 steps): 49 s on 16 vCPUs (Intel Xeon)"}, {"method": "revPBE, from the elastic constants", "program": "our DFT code", "structure_from": "revPBE", "calculation": "Christoffel's equation for sound", "values": {"longitudinal speed of sound": 6.15, "transverse speed of sound": 3.42, "Debye temperature": 471}, "vCPU_hours": 0.26, "longest_run": "Our DFT code, revPBE relaxation in a fixed cell for the elastic constants (8 atoms, 14×14×14 k-mesh, 4 steps): 34 s on 16 vCPUs (AMD EPYC)"}, {"method": "RPBE, from the elastic constants", "program": "our DFT code", "structure_from": "RPBE", "calculation": "Christoffel's equation for sound", "values": {"longitudinal speed of sound": 6.13, "transverse speed of sound": 3.42, "Debye temperature": 469}, "vCPU_hours": 0.21, "longest_run": "Our DFT code, RPBE relaxation in a fixed cell for the elastic constants (8 atoms, 14×14×14 k-mesh, 4 steps): 24 s on 16 vCPUs (AMD EPYC)"}], "GGAs with dispersion forces": [{"method": "BEEF-vdW, from the elastic constants", "program": "VASP 6.6.1", "structure_from": "BEEF-vdW", "calculation": "Christoffel's equation for sound", "values": {"longitudinal speed of sound": 6.16, "transverse speed of sound": 3.41, "Debye temperature": 471}}, {"method": "optB86b-vdW, from the elastic constants", "program": "VASP 6.6.1", "structure_from": "optB86b-vdW", "calculation": "Christoffel's equation for sound", "values": {"longitudinal speed of sound": 6.25, "transverse speed of sound": 3.43, "Debye temperature": 477}}, {"method": "optB88-vdW, from the elastic constants", "program": "VASP 6.6.1", "structure_from": "optB88-vdW", "calculation": "Christoffel's equation for sound", "values": {"longitudinal speed of sound": 6.16, "transverse speed of sound": 3.35, "Debye temperature": 465}}, {"method": "PBE+D3, from the elastic constants", "program": "our DFT code", "structure_from": "PBE+D3", "calculation": "Christoffel's equation for sound", "values": {"longitudinal speed of sound": 6.35, "transverse speed of sound": 3.51, "Debye temperature": 491}, "vCPU_hours": 0.24, "longest_run": "Our DFT code, PBE+D3 relaxation in a fixed cell for the elastic constants (8 atoms, 14×14×14 k-mesh, 4 steps): 30 s on 16 vCPUs (AMD EPYC)"}, {"method": "rev-vdW-DF2, from the elastic constants", "program": "VASP 6.6.1", "structure_from": "rev-vdW-DF2", "calculation": "Christoffel's equation for sound", "values": {"longitudinal speed of sound": 6.23, "transverse speed of sound": 3.42, "Debye temperature": 475}}, {"method": "revPBE+D3, from the elastic constants", "program": "our DFT code", "structure_from": "revPBE+D3", "calculation": "Christoffel's equation for sound", "values": {"longitudinal speed of sound": 6.43, "transverse speed of sound": 3.58, "Debye temperature": 502}, "vCPU_hours": 0.22, "longest_run": "Our DFT code, revPBE+D3 relaxation in a fixed cell for the elastic constants (8 atoms, 15×15×15 k-mesh, 4 steps): 25 s on 16 vCPUs (AMD EPYC)"}, {"method": "rVV10, from the elastic constants", "program": "VASP 6.6.1", "structure_from": "rVV10", "calculation": "Christoffel's equation for sound", "values": {"longitudinal speed of sound": 6.18, "transverse speed of sound": 3.4, "Debye temperature": 467}}, {"method": "vdW-DF-cx, from the elastic constants", "program": "VASP 6.6.1", "structure_from": "vdW-DF-cx", "calculation": "Christoffel's equation for sound", "values": {"longitudinal speed of sound": 6.31, "transverse speed of sound": 3.46, "Debye temperature": 483}}, {"method": "vdW-DF2, from the elastic constants", "program": "VASP 6.6.1", "structure_from": "vdW-DF2", "calculation": "Christoffel's equation for sound", "values": {"longitudinal speed of sound": 5.88, "transverse speed of sound": 3.21, "Debye temperature": 435}}, {"method": "vdW-DF3-opt2, from the elastic constants", "program": "VASP 6.6.1", "structure_from": "vdW-DF3-opt2", "calculation": "Christoffel's equation for sound", "values": {"longitudinal speed of sound": 6.24, "transverse speed of sound": 3.42, "Debye temperature": 476}}], "meta-GGAs": [{"method": "LAK, from the elastic constants", "program": "VASP 6.6.1", "structure_from": "LAK", "calculation": "Christoffel's equation for sound", "values": {"longitudinal speed of sound": 6.42, "transverse speed of sound": 3.62, "Debye temperature": 497}}, {"method": "MS2, from the elastic constants", "program": "VASP 6.6.1", "structure_from": "MS2", "calculation": "Christoffel's equation for sound", "values": {"longitudinal speed of sound": 6.43, "transverse speed of sound": 3.57, "Debye temperature": 496}}, {"method": "OFR2, from the elastic constants", "program": "VASP 6.6.1", "structure_from": "OFR2", "calculation": "Christoffel's equation for sound", "values": {"longitudinal speed of sound": 6.38, "transverse speed of sound": 3.52, "Debye temperature": 491}}, {"method": "revTPSS, from the elastic constants", "program": "VASP 6.6.1", "structure_from": "revTPSS", "calculation": "Christoffel's equation for sound", "values": {"longitudinal speed of sound": 6.41, "transverse speed of sound": 3.55, "Debye temperature": 495}}, {"method": "r²SCAN+D3, from the elastic constants", "program": "our DFT code", "structure_from": "r²SCAN+D3", "calculation": "Christoffel's equation for sound", "values": {"longitudinal speed of sound": 6.46, "transverse speed of sound": 3.59, "Debye temperature": 501}, "vCPU_hours": 0.34, "longest_run": "Our DFT code, r²SCAN+D3 relaxation in a fixed cell for the elastic constants (8 atoms, 14×14×14 k-mesh, 4 steps): 42 s on 16 vCPUs (AMD EPYC)"}, {"method": "r²SCAN+D4, from the elastic constants", "program": "our DFT code", "structure_from": "r²SCAN+D4", "calculation": "Christoffel's equation for sound", "values": {"longitudinal speed of sound": 6.43, "transverse speed of sound": 3.57, "Debye temperature": 497}, "vCPU_hours": 0.44, "longest_run": "Our DFT code, r²SCAN+D4 relaxation in a fixed cell for the elastic constants (8 atoms, 14×14×14 k-mesh, 4 steps): 46 s on 16 vCPUs (AMD EPYC)"}, {"method": "r²SCAN+rVV10, from the elastic constants", "program": "our DFT code", "structure_from": "r²SCAN+rVV10", "calculation": "Christoffel's equation for sound", "values": {"longitudinal speed of sound": 6.45, "transverse speed of sound": 3.58, "Debye temperature": 498}, "vCPU_hours": 0.62, "longest_run": "Our DFT code, r²SCAN+rVV10 relaxation in a fixed cell for the elastic constants (8 atoms, 14×14×14 k-mesh, 3 steps): 84 s on 16 vCPUs (Intel Xeon)"}, {"method": "r²SCAN, from the elastic constants", "program": "our DFT code", "structure_from": "r²SCAN", "calculation": "Christoffel's equation for sound", "values": {"longitudinal speed of sound": 6.4, "transverse speed of sound": 3.55, "Debye temperature": 493}, "vCPU_hours": 0.36, "longest_run": "Our DFT code, r²SCAN relaxation in a fixed cell for the elastic constants (8 atoms, 14×14×14 k-mesh, 4 steps): 47 s on 16 vCPUs (AMD EPYC)"}, {"method": "r²SCAN, from the elastic constants", "program": "VASP 6.6.1", "structure_from": "r²SCAN", "calculation": "Christoffel's equation for sound", "values": {"longitudinal speed of sound": 6.4, "transverse speed of sound": 3.55, "Debye temperature": 493}}, {"method": "SCAN, from the elastic constants", "program": "VASP 6.6.1", "structure_from": "SCAN", "calculation": "Christoffel's equation for sound", "values": {"longitudinal speed of sound": 6.5, "transverse speed of sound": 3.61, "Debye temperature": 504}}], "hybrid functionals": [{"method": "B3LYP, from the polycrystal's moduli", "program": "our DFT code", "structure_from": "B3LYP", "calculation": "small strains in a hybrid", "notes": ["Our DFT code strained the relaxed crystal in B3LYP. Its stresses are corrected for a coarse k-mesh by runs of r²SCAN."], "caution": "Some of these results are doubtful; see the notes after them.", "values": {"Debye temperature": 503}, "vCPU_hours": 2.4, "longest_run": "Our DFT code, B3LYP relaxation in a fixed cell for the elastic constants (8 atoms, 108 k-points, 4 steps): 1.9 min on 16 vCPUs (Intel Xeon)", "notes_on_the_results": {"notes": ["With 256 k-points on the coarse mesh in place of 108, the bulk and shear moduli are 252 and 138 GPa, and single strains' stiffnesses move by up to 1%."]}}, {"method": "HSE06+D3, from the polycrystal's moduli", "program": "our DFT code", "structure_from": "HSE06+D3", "calculation": "small strains in HSE06", "notes": ["Our DFT code strained the relaxed crystal in HSE06+D3. Its stresses are corrected for a coarse k-mesh by runs of r²SCAN+rVV10."], "caution": "Some of these results are doubtful; see the notes after them.", "values": {"Debye temperature": 551}, "vCPU_hours": 2.6, "longest_run": "Our DFT code, HSE06+D3 relaxation in a fixed cell for the elastic constants (8 atoms, 108 k-points, 5 steps): 2.7 min on 16 vCPUs (AMD EPYC)", "notes_on_the_results": {"notes": ["With 256 k-points on the coarse mesh in place of 108, the bulk and shear moduli are 303 and 171 GPa, and single strains' stiffnesses move by up to 1%."]}}, {"method": "HSE06, from the polycrystal's moduli", "program": "our DFT code", "structure_from": "HSE06", "calculation": "small strains in HSE06", "notes": ["Our DFT code strained the relaxed crystal in HSE06. Its stresses are corrected for a coarse k-mesh by runs of r²SCAN."], "caution": "Some of these results are doubtful; see the notes after them.", "values": {"Debye temperature": 527}, "vCPU_hours": 3.0, "longest_run": "Our DFT code, HSE06 relaxation in a fixed cell for the elastic constants (8 atoms, 108 k-points, 4 steps): 4.8 min on 16 vCPUs (Intel Xeon)", "notes_on_the_results": {"notes": ["With 256 k-points on the coarse mesh in place of 108, the bulk and shear moduli are 276 and 154 GPa, and single strains' stiffnesses move by up to 1%."]}}, {"method": "HSEsol, from the polycrystal's moduli", "program": "our DFT code", "structure_from": "HSEsol", "calculation": "small strains in a hybrid", "notes": ["Our DFT code strained the relaxed crystal in HSEsol. Its stresses are corrected for a coarse k-mesh by runs of r²SCAN."], "caution": "Some of these results are doubtful; see the notes after them.", "values": {"Debye temperature": 537}, "vCPU_hours": 3.3, "longest_run": "Our DFT code, HSEsol relaxation in a fixed cell for the elastic constants (8 atoms, 108 k-points, 4 steps): 2.8 min on 16 vCPUs (Intel Xeon)", "notes_on_the_results": {"notes": ["With 256 k-points on the coarse mesh in place of 108, the bulk and shear moduli are 291 and 161 GPa, and single strains' stiffnesses move by up to 1%."]}}, {"method": "PBE0, from the polycrystal's moduli", "program": "our DFT code", "structure_from": "PBE0", "calculation": "small strains in a hybrid", "notes": ["Our DFT code strained the relaxed crystal in PBE0. Its stresses are corrected for a coarse k-mesh by runs of r²SCAN."], "caution": "Some of these results are doubtful; see the notes after them.", "values": {"Debye temperature": 542}, "vCPU_hours": 3.2, "longest_run": "Our DFT code, PBE0 relaxation in a fixed cell for the elastic constants (8 atoms, 108 k-points, 5 steps): 3.2 min on 16 vCPUs (Intel Xeon)", "notes_on_the_results": {"notes": ["With 256 k-points on the coarse mesh in place of 108, the bulk and shear moduli are 279 and 162 GPa, and single strains' stiffnesses move by up to 1%."]}}, {"method": "r²SCAN0, from the polycrystal's moduli", "program": "our DFT code", "structure_from": "r²SCAN0", "calculation": "small strains in a hybrid", "notes": ["Our DFT code strained the relaxed crystal in r²SCAN0. Its stresses are corrected for a coarse k-mesh by runs of r²SCAN."], "caution": "Some of these results are doubtful; see the notes after them.", "values": {"Debye temperature": 546}, "vCPU_hours": 2.5, "longest_run": "Our DFT code, r²SCAN0 single point for the elastic constants (8 atoms, 256 k-points): 2.5 min on 16 vCPUs (AMD EPYC)", "notes_on_the_results": {"notes": ["With 256 k-points on the coarse mesh in place of 108, the bulk and shear moduli are 290 and 168 GPa, and single strains' stiffnesses move by up to 2%."]}}, {"method": "r²SCANh, from the polycrystal's moduli", "program": "our DFT code", "structure_from": "r²SCANh", "calculation": "small strains in a hybrid", "notes": ["Our DFT code strained the relaxed crystal in r²SCANh. Its stresses are corrected for a coarse k-mesh by runs of r²SCAN."], "caution": "Some of these results are doubtful; see the notes after them.", "values": {"Debye temperature": 522}, "vCPU_hours": 2.6, "longest_run": "Our DFT code, r²SCANh relaxation in a fixed cell for the elastic constants (8 atoms, 108 k-points, 4 steps): 2.5 min on 16 vCPUs (Intel Xeon)", "notes_on_the_results": {"notes": ["With 256 k-points on the coarse mesh in place of 108, the bulk and shear moduli are 271 and 150 GPa, and single strains' stiffnesses move by up to 1%."]}}]}, "without_a_value": [{"methods": ["Christoffel's equation for sound, on PBE+U in our DFT code"], "why": "Our set-up doesn't run it: It has no ground state to start from. PBE+U's Hubbard U and elements' energies were fitted to oxides, and don't hold in an alloy."}], "notes_on_the_results": {"notes_on_several_methods": [{"methods": ["B3LYP, from the polycrystal's moduli", "HSE06+D3, from the polycrystal's moduli", "HSE06, from the polycrystal's moduli", "HSEsol, from the polycrystal's moduli", "PBE0, from the polycrystal's moduli", "r²SCAN0, from the polycrystal's moduli", "r²SCANh, from the polycrystal's moduli"], "note": "r²SCAN has next to no gap there, so that correction is rough."}]}}